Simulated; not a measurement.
{"formula": "PtGeSe", "space_group": "Pca2_1", "property": "point defect", "of": {"defect": "Se vacancy"}, "method": {"name": "HSE06 supercell at one k-point, with the atoms held where r²SCAN left them after a search in PBEsol, and corrected for its size", "program": "VASP 6.6.1, with our DFT code for the band gap and the permittivities, our DFT code for the step to the valence-band top, and pydefect 0.10.1 for the correction", "known_error": "Seven anion vacancies' levels were 0.5 eV from measured ones on average. Any check of this hybrid's levels against measurement, here or in the notes, used r²SCAN's step from the supercell's highest filled level to the valence-band top. None was repeated with the hybrid's own step, which is used here. That step is calculated in our DFT code, and is taken to be the same in VASP."}, "notes": ["Charges from +2 to −2 were calculated, in a supercell of 48 atoms whose images lie 10.5 Å apart. There, at one mean-value k-point, away from Γ, VASP relaxed 14 defect structures with PBEsol, and then, with r²SCAN, the best at each charge that the defect held. A relaxation stops, often at its first step in the second functional, once it is predicted to gain under 4 meV more in the first or 8 meV in the second, and that gain is counted. One that runs out of steps may have up to 50 meV left. The size correction (after Kumagai and Oba) uses a static permittivity of 23 to 26 by axis."], "caution": "Some of these results are doubtful; see the notes after them.", "structure": {"cell": {"a": 6.054, "b": 6.111, "c": 6.025}, "sites": [["Pt", "4a", -0.0095, 0.2605, 0], ["Ge", "4a", 0.1177, 0.6253, 0.1212], ["Se", "4a", 0.1166, 0.1368, 0.3886]], "relaxed_in": "r²SCAN", "starting_structure": "a measured one from the Crystallography Open Database"}, "values": {"host_band_gap_eV": 0.85, "stable_charges": [2, 1, 0], "transition_levels": [{"charges": "+2/+1", "above_valence_band_eV": null, "below_conduction_band_eV": null}, {"charges": "+1/0", "above_valence_band_eV": null, "below_conduction_band_eV": null}]}, "ground_state": {"method": "r²SCAN", "program": "our DFT code", "energy_above_hull_meV_per_atom": 0, "magnetic_order": "none"}, "notes_on_the_results": {"notes": ["VASP then ran HSE06 on three of the defect's structures and on the perfect cell, with the atoms held. Those are the states that were stable in r²SCAN or might become so, and the hybrid hasn't tested any other charge. The valence-band top is the perfect cell's highest level, moved by HSE06's own step from its k-point to the true top, and the gap of 0.9 eV is HSE06's by our DFT code. These values leave out spin–orbit coupling, which hardly changes the ground state's gap. The step from the perfect cell's highest filled level to the valence-band top is 0.39 eV, by two HSE06 runs in our DFT code on r²SCAN's structures: the perfect supercell at its one k-point, and the crystal's own cell on a k-mesh. Having only one k-point shifts that level, usually downwards through the exact exchange, and counting the step from it cancels that error.", "A carrier is widely spread in the hybrid. In so small a cell its exchange with itself and the size correction then make its level too deep, so that isn't settled.", "As the Fermi level rises through the gap, the defect's charge goes from +2 to +1, then 0. (+2/+1) isn't settled, and came out 0.61 eV above the valence-band top and 0.24 eV below the conduction-band bottom. (+1/0) isn't settled, and came out 0.65 eV above the valence-band top and 0.21 eV below the conduction-band bottom. No negative state was found to be stable in the gap.", "At a charge of 0, its nearest Ge (at first 2.47 Å away) moves about 0.2 Å inwards, and its 3 nearest Pt (at first 2.58 to 2.60 Å away) move about 0.05 Å outwards. At a charge of +1, with one unpaired electron, its nearest Ge (at first 2.47 Å away) moves about 0.15 Å outwards, and its 3 nearest Pt (at first 2.58 to 2.60 Å away) move about 0.1 Å outwards. At a charge of +2, its nearest Ge (at first 2.47 Å away) moves about 0.25 Å outwards, and its 3 nearest Pt (at first 2.58 to 2.60 Å away) move about 0.1 Å outwards.", "At a charge of +1 a carrier has a wide orbital, which in so small a cell gains up to 0.15 eV too much by exchange with itself, so it may be bound that much less.", "The remaining notes are on the crystal's structure and ground state.", "At its size, the gap in r²SCAN is typically 20 to 40% too narrow, by our tests, and can be under half the real one."]}, "run_times": {"this_property": ["Our DFT code, HSE06 single point with band energies (12 atoms, 5×5×5 k-mesh, bands at 6 k-points): 4.4 min on 16 vCPUs (AMD EPYC).", "Our DFT code, HSE06 single point (12 atoms, 5×5×5 k-mesh): 2.8 min on 16 vCPUs (AMD EPYC).", "Our DFT code, r²SCAN single point with band energies (12 atoms, 5×5×5 k-mesh, bands at 4 k-points): 18 s on 4 vCPUs (AMD EPYC).", "Our DFT code, r²SCAN DFPT Γ-point phonons, permittivity and Born charges with their ground state (12 atoms, 96 k-points, 8×8×8 k-mesh for the density and further k-points of its own for the field's response): 3.2 min on 16 vCPUs (AMD EPYC).", "pydefect, finite-size charge corrections, 15 runs: 2 to 3 s each on 4 vCPUs (AMD EPYC), summing to 36 s.", "Our DFT code, HSE06 single point of the perfect supercell for the step to the valence-band top (48 atoms, 1 k-point): 28 s on 16 vCPUs (Intel Xeon).", "Our DFT code, HSE06 single point with band edges for the step to the valence-band top (12 atoms, 64 k-points): 49 s on 16 vCPUs (Intel Xeon).", "Its runs, timed or not, include those on the perfect crystal, and the semilocal search for the defect's structures."]}}